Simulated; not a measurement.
{"formula": "La2AgZn7", "space_group": "P-4m2", "property": "electric field gradients and quadrupole couplings", "method": {"name": "r²SCAN", "program": "dft", "known_error": "In our tests on 74 crystals, 83 quadrupole couplings of various elements lay typically 10% from the measured ones, and within 25% four times in five, though small ones can be far off."}, "notes": ["The gradients are for atoms at rest. Vzz is the tensor's principal value of largest size. A coupling is the size of eQVzz/h, for the isotope's tabulated quadrupole moment Q (Stone, IAEA, INDC(NDS)-0833, 2021). A site's number counts its element's sites in the structure's order."], "caution": "Some of these results are doubtful; see the notes after them.", "structure": {"cell": {"a": 4.417, "c": 10.118}, "sites": [["La", "2g", 0, 0.5, 0.2556], ["Ag", "1a", 0, 0, 0], ["Zn", "1b", 0.5, 0.5, 0], ["Zn", "1c", 0.5, 0.5, 0.5], ["Zn", "1d", 0, 0, 0.5], ["Zn", "2g", 0, 0.5, 0.6257], ["Zn", "2g", 0, 0.5, 0.8675]], "relaxed_in": "r²SCAN", "starting_structure": "a calculated one from the Alexandria database"}, "values": {"sites": {"La": {"Vzz_1e21_V_per_m2": 6.61, "asymmetry": 0.48, "Vzz_axis": "along c", "isotope": "139La", "quadrupole_coupling_size_MHz": 32.9, "highest_NQR_line_MHz": 6.89}, "Ag": {"Vzz_1e21_V_per_m2": 5.21, "asymmetry": 0.0}, "Zn1": {"Vzz_1e21_V_per_m2": -1.26, "asymmetry": 0.0, "isotope": "67Zn", "quadrupole_coupling_size_MHz": 3.72, "highest_NQR_line_MHz": 1.12}, "Zn2": {"Vzz_1e21_V_per_m2": -1.55, "asymmetry": 0.0, "isotope": "67Zn", "quadrupole_coupling_size_MHz": 4.59, "highest_NQR_line_MHz": 1.38}, "Zn3": {"Vzz_1e21_V_per_m2": -1.47, "asymmetry": 0.0, "isotope": "67Zn", "quadrupole_coupling_size_MHz": 4.34, "highest_NQR_line_MHz": 1.3}, "Zn4": {"Vzz_1e21_V_per_m2": 0.86, "asymmetry": 0.25, "isotope": "67Zn", "quadrupole_coupling_size_MHz": 2.54, "highest_NQR_line_MHz": 0.752}, "Zn5": {"Vzz_1e21_V_per_m2": 1.33, "asymmetry": 0.24, "isotope": "67Zn", "quadrupole_coupling_size_MHz": 3.92, "highest_NQR_line_MHz": 1.16}}}, "ground_state": {"method": "r²SCAN", "program": "dft", "energy_above_hull_meV_per_atom": 24, "magnetic_order": "none"}, "notes_on_the_results": {"notes": ["At Ag, Zn1, Zn2, Zn3, Zn4 and Zn5, a coarser mesh of k-points may change the gradient by up to a quarter, or by 0.04 × 10²¹ V/m² where it is small."]}, "run_times": {"this_property": ["r²SCAN single point with electric field gradients, 2 runs (10 atoms): 23 s (968 k-points) and 36 s (2,028 k-points) on 16 vCPUs (AMD EPYC)."]}}